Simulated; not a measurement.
{"formula": "ZnV2O6", "space_group": "P-1", "property": "Seebeck coefficient against doping and temperature", "of": {"carriers": "electrons"}, "method": {"name": "Boltzmann equation at a constant relaxation time, on r²SCAN's bands with spin–orbit coupling", "program": "The DFT code and BoltzTraP2 26.3.1", "known_error": "In our only tests with gaps over 1 eV in r²SCAN, on three oxides and TiCoSb, whose gaps reach 2.2 eV, it fell short of all 14 measured coefficients, typically by a third. Our checks add no k-points between the lines that a note describes, so a value can occasionally be off by several times what they show, above all where many bands cross near an edge, as in a supercell."}, "notes": ["Each mass is that of one parabolic band with as many electrons and the same conductivity or Seebeck coefficient.", "The values without an axis are for grains of all orientations side by side. In so low a symmetry the axes are the conductivity's principal ones, which are found anew at each doping and temperature.", "While one sign of carrier conducts, the coefficient depends on how the relaxation time changes with energy, and not on its length. The second set of values has scattering in proportion to the density of states, which in doped crystals missed measurements by more, nearly always falling short, and sometimes had the wrong sign.", "Doping only moves the Fermi level in the static crystal's bands, which is crude at 10²¹ per cm³. Phonon drag and polarons are left out, and whether the crystal can be so doped or so heated isn't calculated.", "The remaining notes are on the crystal's structure and ground state.", "In our tests on thirteen oxides of pentavalent V, the gap in r²SCAN was from 13% narrower than the measured one to 30% wider, and more often wider."], "caution": "Some of these results are doubtful; see the notes after them.", "values": {"net_doping_per_cm3": [1e+18, 1e+19, 1e+20, 1e+21], "seebeck_coefficient_microvolt_per_K": {"300 K": [-691, -493, -296, -118], "600 K": [-766, -568, -370, -176], "900 K": [-800, -602, -403, -206]}, "seebeck_coefficient_with_scattering_by_density_of_states_microvolt_per_K": {"300 K": [-659, -461, -263, -75], "600 K": [-723, -524, -326, -132], "900 K": [-761, -563, -364, -167]}, "seebeck_coefficient_by_axis_microvolt_per_K": {"best conducting": {"300 K": [-696, -498, -301, -123], "600 K": [-772, -573, -375, -181], "900 K": [-805, -606, -408, -210]}, "second": {"300 K": [-682, -484, -287, -108], "600 K": [-753, -554, -356, -162], "900 K": [-786, -588, -389, -191]}, "third": {"300 K": [-684, -486, -288, -109], "600 K": [-759, -560, -363, -171], "900 K": [-806, -608, -410, -217]}}, "conductivity_over_relaxation_time_1e18_per_ohm_m_s": {"300 K": [0.0081, 0.081, 0.81, 7.6], "600 K": [0.0069, 0.069, 0.69, 6.4], "900 K": [0.0055, 0.055, 0.55, 5.1]}, "conductivity_over_relaxation_time_by_axis_1e18_per_ohm_m_s": {"best conducting": {"300 K": [0.016, 0.16, 1.6, 15], "600 K": [0.014, 0.14, 1.4, 13], "900 K": [0.012, 0.12, 1.1, 11]}, "second": {"300 K": [0.0071, 0.071, 0.7, 6.2], "600 K": [0.0056, 0.056, 0.55, 4.9], "900 K": [0.0041, 0.041, 0.41, 3.7]}, "third": {"300 K": [0.0014, 0.014, 0.13, 1.2], "600 K": [0.0011, 0.011, 0.11, 0.97], "900 K": [0.00086, 0.0086, 0.085, 0.78]}}, "fermi_level_above_the_conduction_band_bottom_eV": {"300 K": [-0.15, -0.09, -0.03, 0.06], "600 K": [-0.35, -0.23, -0.11, 0.03], "900 K": [-0.57, -0.4, -0.22, -0.02]}, "conductivity_mass_in_electron_masses": {"300 K": [3.5, 3.5, 3.5, 3.7], "600 K": [4.1, 4.1, 4.1, 4.4], "900 K": [5.1, 5.1, 5.2, 5.6]}, "seebeck_mass_in_electron_masses": {"300 K": [4.6, 4.6, 4.6, 4.4], "600 K": [4.1, 4.1, 4.1, 3.9], "900 K": [3.6, 3.6, 3.6, 3.4]}, "highest_power_factor_over_relaxation_time_1e10_W_per_m_K2_s": {"300 K": 11, "600 K": 20, "900 K": 21}, "doping_at_that_power_factor_per_cm3": {"300 K": 7e+20, "600 K": 1e+21, "900 K": 1e+21}, "seebeck_coefficient_at_that_power_factor_microvolt_per_K": {"300 K": -146, "600 K": -176, "900 K": -206}, "gap_of_these_bands_eV": 2.46}, "structure": {"cell": {"a": 4.829, "b": 7.187, "c": 8.883, "alpha": 102.28, "beta": 90.15, "gamma": 93.1}, "sites": [["Zn", "1a", 0, 0, 0], ["Zn", "2i", 0.0208, 0.023, 0.6688], ["V", "2i", 0.1233, 0.5836, 0.7632], ["V", "2i", 0.4552, 0.7126, 0.1064], ["V", "2i", 0.4575, 0.7132, 0.471], ["O", "2i", 0.1074, 0.8222, 0.8003], ["O", "2i", 0.1687, 0.8431, 0.1407], ["O", "2i", 0.1714, 0.8452, 0.4821], ["O", "2i", 0.1936, 0.521, 0.2534], ["O", "2i", 0.3018, 0.5286, 0.9228], ["O", "2i", 0.301, 0.5264, 0.5856], ["O", "2i", 0.3459, 0.1666, 0.3936], ["O", "2i", 0.3493, 0.1651, 0.9878], ["O", "2i", 0.3722, 0.2205, 0.7013]], "relaxed_in": "r²SCAN", "starting_structure": "a calculated one from the Open Quantum Materials Database"}, "ground_state": {"method": "r²SCAN", "program": "dft", "energy_above_hull_meV_per_atom": 10, "magnetic_order": "none"}, "notes_on_the_results": {"notes": ["The bands have a gap of 2.46 eV, against a gap of 2.46 eV without spin–orbit coupling.", "Within 0.3 eV of their bottom, the conduction bands have minima at the zone-boundary point k = (0.5, 0, 0) (one valley), at the zone-boundary point k = (0.5, −0.5, 0) (one valley, 0.07 eV higher) and at a point near k = (0.27, −0.3, 0.02) (2 valleys, 0.28 eV higher). Here k is in the reciprocal axes of the conventional cell. Valleys with a barrier of under 15 meV between them count as one. Where two bands cross, the interpolation can make the crossing look like a valley.", "The sums count the calculated bands' states within 1.2 eV of the band edges, with BoltzTraP2's limit on the Fermi function's argument (fd._FD_XMAX) set to 60. For the second set, our script finds the mean squared velocity at each energy in bins of 0.005 meV, on up to eight randomly shifted k-meshes.", "BoltzTraP2 interpolated the bands from 884 k-points that symmetry leaves distinct, and misses further points near the edges by about 1 meV. The crystal's lattice planes lie up to 8.7 Å apart, so each k-point near a band edge was put on a line of 16 across the zone, at right angles to those planes. As a check, the sums were repeated with lines of half as many, and with a Fourier series that is smoother from one line to the next, each time with other random shifts. That changes the given tables of Seebeck coefficients and conductivities by 1% or less, with a coefficient's size taken as at least 86 μV/K and at most 500.", "The highest power factor is sought among the dopings of 10¹⁷ to 10²¹ per cm³ that give the coefficient the carriers' own sign, and leave the Fermi level within 0.5 eV of the gap. At 600 and 900 K it is still rising at one of those limits."]}, "run_times": {"this_property": ["r²SCAN+SOC single point with band energies, 3 runs (27 atoms, 36 k-points): from 41 s (bands at 82 k-points) to 95 s (bands at 110 k-points) on 16 vCPUs, summing to 3.5 min.", "r²SCAN+SOC single point with band energies, 4 runs (27 atoms, 36 k-points): from 64 s to 4.7 min (both of those: bands at 157 k-points) on 16 vCPUs (Intel Xeon), summing to 12 min.", "BoltzTraP2, band interpolation and Boltzmann transport, 3 runs (27 atoms, 26 bands): from 19 s (444 irreducible k-points) to 34 s (884 irreducible k-points) on 4 vCPUs (AMD EPYC), summing to 84 s.", "BoltzTraP2, band interpolation and search for valleys (27 atoms, 26 bands, 261 irreducible k-points): 2 s on 4 vCPUs (AMD EPYC).", "Together these used 4.3 vCPU-hours."]}}